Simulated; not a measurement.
{"formula": "PtAsP", "space_group": "P2_13", "property": "Seebeck coefficient against doping and temperature", "of": {"carriers": "holes"}, "method": {"name": "Boltzmann equation at a constant relaxation time, on r²SCAN's bands with spin–orbit coupling", "program": "The DFT code and BoltzTraP2 26.3.1", "known_error": "In our tests on 18 doped crystals with gaps under 1 eV in r²SCAN, it missed 76 measured coefficients by 24 μV/K in the median, and nine in ten by under 100."}, "notes": ["BoltzTraP2 interpolated the bands from 255 k-points that symmetry leaves distinct, and misses further points near the edges by about 3 meV.", "Each mass is that of one parabolic band with as many holes and the same conductivity or Seebeck coefficient. Those are of the holes alone, and count the undoped crystal's own among them.", "While one sign of carrier conducts, the coefficient depends on how the relaxation time changes with energy, and not on its length. The second set of values has scattering in proportion to the density of states, which in doped crystals missed measurements by more, nearly always falling short, and sometimes had the wrong sign.", "The highest power factor is sought among the dopings of 10¹⁷ to 10²¹ per cm³ that give the coefficient the carriers' own sign, and leave the Fermi level within 0.5 eV of the gap.", "Doping only moves the Fermi level in the static crystal's bands, which is crude at 10²¹ per cm³. Phonon drag and polarons are left out, and whether the crystal can be so doped or so heated isn't calculated."], "caution": "Some of these results are doubtful; see the notes after them.", "values": {"net_doping_per_cm3": [1e+18, 1e+19, 1e+20, 1e+21], "seebeck_coefficient_microvolt_per_K": {"300 K": [503, 310, 147, 41], "600 K": [615, 419, 231, 80], "900 K": [397, 471, 284, 115]}, "seebeck_coefficient_with_scattering_by_density_of_states_microvolt_per_K": {"300 K": [419, 227, 83, 12], "600 K": [530, 337, 158, 27], "900 K": [124, 384, 209, 50]}, "conductivity_over_relaxation_time_1e18_per_ohm_m_s": {"300 K": [0.12, 1.2, 11, 92], "600 K": [0.11, 1.1, 10, 84], "900 K": [0.17, 0.95, 9.2, 75]}, "undoped_seebeck_coefficient_microvolt_per_K": {"600 K": 83, "900 K": 136}, "undoped_seebeck_coefficient_with_scattering_by_density_of_states_microvolt_per_K": {"600 K": -344, "900 K": -146}, "undoped_conductivity_over_relaxation_time_1e18_per_ohm_m_s": {"600 K": 0.005, "900 K": 0.13}, "undoped_carriers_of_each_sign_per_cm3": {"600 K": 2.4e+16, "900 K": 8.2e+17}, "fermi_level_below_the_valence_band_top_eV": {"300 K": [-0.08, -0.02, 0.06, 0.25], "600 K": [-0.23, -0.11, 0.02, 0.24], "900 K": [-0.38, -0.23, -0.04, 0.21]}, "conductivity_mass_in_electron_masses": {"300 K": [0.24, 0.24, 0.25, 0.31], "600 K": [0.26, 0.26, 0.27, 0.34], "900 K": [0.3, 0.3, 0.31, 0.38]}, "seebeck_mass_in_electron_masses": {"300 K": [1.1, 1.1, 1.3, 1.4], "600 K": [1.3, 1.3, 1.3, 1.4], "900 K": [1.4, 1.4, 1.4, 1.4]}, "highest_power_factor_over_relaxation_time_1e10_W_per_m_K2_s": {"300 K": 26, "600 K": 69, "900 K": 110}, "doping_at_that_power_factor_per_cm3": {"300 K": 2e+20, "600 K": 3e+20, "900 K": 5e+20}, "seebeck_coefficient_at_that_power_factor_microvolt_per_K": {"300 K": 107, "600 K": 144, "900 K": 158}, "gap_of_these_bands_eV": 0.79}, "structure": {"cell": {"a": 5.866}, "sites": [["Pt", "4a", 0.2591, 0.2591, 0.2591], ["As", "4a", 0.636, 0.636, 0.636], ["P", "4a", 0.8628, 0.8628, 0.8628]], "relaxed_in": "r²SCAN", "starting_structure": "a calculated one from the Materials Project"}, "ground_state": {"method": "r²SCAN", "program": "dft", "energy_above_hull_meV_per_atom": 17, "magnetic_order": "none"}, "notes_on_the_results": {"notes": ["The undoped crystal's own electrons and holes change the coefficient by 10 μV/K or more up to 10¹⁸ per cm³ at 900 K, and the second set's often at heavier doping and lower temperature too. Those values hang on the gap, and on giving electrons and holes the same relaxation time. r²SCAN usually makes a gap too narrow. HSE06 gives these bands a gap of 1.10 eV.", "The bands have a gap of 0.79 eV, against a gap of 0.81 eV without spin–orbit coupling.", "Within 0.3 eV of their top, the valence bands have maxima at a point near k = (0.38, 0.37, 0) (12 valleys, in one spin–orbit branch) and at a point near k = (0.38, 0.37, 0) (12 valleys, in one spin–orbit branch, 0.05 eV lower). Here k is in the reciprocal axes of the conventional cell. Valleys with a barrier of under 15 meV between them count as one. Where the coupling parts the spins, a valley that is named for a point may lie beside it.", "The undoped values hang on the gap, and the coefficient above all on the assumption that electrons and holes have the same relaxation time. At 600 and 900 K the two sets disagree even in its sign, so the bands alone don't settle it. At 600 K they hold only for a perfect crystal, since a real one's defects can outnumber so few carriers. At 300 K the gap is too wide for the sums to give them.", "The remaining notes are on the crystal's structure and ground state.", "At its size, the gap in r²SCAN is typically 20 to 40% too narrow, by our tests, and can be under half the real one."]}, "run_times": {"this_property": ["r²SCAN+SOC single point with band energies, 4 runs (12 atoms, 5×5×5 k-mesh): from 13 s (bands at 14 k-points) to 49 s (bands at 113 k-points) on 16 vCPUs (AMD EPYC), summing to 2.1 min.", "BoltzTraP2, band interpolation and Boltzmann transport (12 atoms, 18 bands, 255 irreducible k-points): 13 s on 4 vCPUs (Intel Xeon).", "BoltzTraP2, band interpolation and search for valleys (12 atoms, 18 bands, 255 irreducible k-points): 10 s on 4 vCPUs (Intel Xeon).", "Together these used 35 vCPU-minutes."]}}